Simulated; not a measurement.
{"formula": "Li2MgMnBr6", "space_group": "R3", "property": "orbital make-up of the electronic states", "method": {"name": "r²SCAN+U (U = 1.7 eV on Mn), with Löwdin's projections of the states", "program": "our DFT code", "known_error": "In our tests on eleven compounds of Cr to Ni, VASP's U, which acts on other orbitals than our DFT code's, gave the d states 1 to 9 points more of the valence edge, in one made the lowest empty state another band's, and moved the d states' centre up by up to 0.4 eV and the anion's p down by up to 0.6 in the five where those were compared, while another choice of orbitals often changes a share by 10 to 60% of itself."}, "notes": ["Our DFT code projects the states on free atoms' orbitals, made orthogonal by Löwdin's method, and our own script averages over energy, so counts and shares are approximate.", "A shell's centre is the mean energy of the middle 80% of its filled states, over all its element's atoms, and its marks are the means around their 10% and 90% points. Its count includes its share of the bonds, so a formally empty shell has one too.", "Energies are from the valence-band top, and states are counted down to −12 eV, or −17 for Br 4p. A shell may have gaps between its marks, so its centre is a mean and needn't be a level. Weight in a distant band can pull a mark far out, and the centre too.", "The U lowers the filled states of the shell that it acts on and raises the empty ones, so these figures depend on its size.", "The shares of the highest filled and the lowest empty state are means over any states that are degenerate with them. Those within 0.3 eV can differ, since a flatter band nearby can outweigh that state.", "The rest of the states lies in shells that aren't named, such as most elements' outer s, or in no orbital, as between the atoms. At the lowest empty state it is so large that the named shells are a poor description. Most metals' empty p shells aren't projected on, so their neighbours' counts and shares take in part of that weight.", "These states are calculated without spin–orbit coupling, which would split Br 4p.", "The remaining notes are on the crystal's structure and ground state.", "In our tests on five chlorides and bromides, the gap in r²SCAN with a U was up to 1.5 eV too narrow.", "r²SCAN+U can choose the wrong magnetic order, or give one to a crystal that really has none."], "values": {"filled_shells": {"Mn 3d": {"electrons_per_atom": 5.2, "centre_eV": -3.04, "lower_mark_eV": -3.8, "upper_mark_eV": -1.0}, "Br 4p": {"electrons_per_atom": 5.7, "centre_eV": -1.62, "lower_mark_eV": -3.3, "upper_mark_eV": -0.4}}, "shares_within_0.3_eV_of_the_valence_band_top_percent": {"Br 4p": 83, "Mn 3d": 16, "the rest": 1}, "shares_within_0.3_eV_of_the_conduction_band_bottom_percent": {"Mn 3d": 89, "Br 4p": 2, "the rest": 9}, "shares_of_the_highest_filled_state_percent": {"Br 4p": 83, "Mn 3d": 16, "the rest": 1}, "shares_of_the_lowest_empty_state_percent": {"Mn 3d": 18, "Br 4p": 6, "the rest": 76}}, "structure": {"cell": {"a": 6.751, "c": 18.547}, "sites": [["Li", "3a", 0, 0, 0], ["Li", "3a", 0, 0, 0.4983], ["Mg", "3a", 0, 0, 0.6887], ["Mn", "3a", 0, 0, 0.1894], ["Br", "9b", 0.0209, 0.3491, 0.2637], ["Br", "9b", 0.0199, 0.6742, 0.7632]], "relaxed_in": "r²SCAN+U (U = 1.7 eV on Mn)", "starting_structure": "a calculated one from the Alexandria database"}, "ground_state": {"method": "r²SCAN+U", "program": "our DFT code", "energy_above_hull_meV_per_atom": 37, "magnetic_order": "antiferromagnetic"}, "run_times": {"this_property": ["Our DFT code, r²SCAN+U single point with density of states (20 atoms, 5×5×5 k-mesh, 10×10×10 k-mesh for the density of states, spin-polarised): 3.2 min on 16 vCPUs (Intel Xeon)."]}}